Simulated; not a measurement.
{"formula": "CuGaTeSe", "space_group": "R3m", "property": "phonon spectrum", "method": {"name": "harmonic phonons by finite displacements in r²SCAN+rVV10", "program": "The DFT code for the forces and phonopy 4.13 for the dynamical matrices, with our own scripts for the force constants, their interpolation and the sums", "known_error": "In our tests on crystals that r²SCAN makes metals without moments, the entropy at 298 K was typically 2% from the measured one and at worst 13% too low (13 crystals), the highest optical frequency at Γ, without any longitudinal shift, typically 4% and at worst 14% (14), and the zone's boundary wasn't tested. Those tests had phonopy's usual interpolation, and not this one, which hasn't been tested against measurement. It's least sure for the softest sound waves, which it can make too stiff or too soft, and so for the displacements, above all in layers, chains or molecules."}, "notes": ["The force constants are from frozen waves at 4 distinct wavevectors, on a superlattice that is at least 8 Å across.", "The electrons are smeared by 0.15 eV, which weakens any anomaly that comes from the Fermi surface.", "On a superlattice under 10 Å across the displacements may be off by 5% or more, since it has few of the long waves on which they rest.", "The sums over the modes are given whether or not the crystal survives to each temperature, and leave out anharmonicity, thermal expansion and the electrons' part.", "The k-points can move a metal's low modes far: in our tests a denser mesh raised one by half in one metal, and made a large imaginary one real in another.", "An instability that the Fermi surface causes between the calculated wavevectors could be missed, as could a weak one to a uniform strain.", "The Debye temperature is that of a Debye spectrum with the same mean frequency, and can lie far from the usual one, which rests on the sound waves.", "Wavevectors q are in the reciprocal axes of the conventional cell.", "The values leave out spin–orbit coupling.", "The remaining notes are on the crystal's structure and ground state.", "r²SCAN+rVV10 puts Cu's and Ag's filled d levels too high, so such a compound's gap is typically 0.6 to 1.1 eV too narrow, and can close."], "caution": "Some of these results are doubtful; see the notes after them.", "structure": {"cell": {"a": 4.142, "c": 19.893}, "sites": [["Cu", "3a", 0, 0, 0], ["Ga", "3a", 0, 0, 0.4973], ["Te", "3a", 0, 0, 0.3687], ["Se", "3a", 0, 0, 0.8782]], "relaxed_in": "r²SCAN+rVV10", "starting_structure": "a calculated one from the Alexandria database"}, "values": {"has_imaginary_modes": false, "highest_frequency_cm-1": 233, "optical_frequencies_at_gamma_cm-1": [43, 43, 130, 167, 167, 175, 206, 206, 226], "frequencies_at_zone_boundary_cm-1": {"q = (0, 0, 3/2)": [32, 32, 43, 43, 92, 99, 172, 173, 173, 206, 206, 233], "q = (0, 1/2, 1)": [44, 46, 64, 69, 143, 151, 156, 165, 186, 195, 212, 226], "q = (1/2, 0, 1/2)": [48, 73, 75, 80, 136, 142, 159, 161, 188, 194, 212, 229]}, "dispersion_cm-1": {"(ζ, 0, 0)": {"ζ = 0": [0, 0, 0, 43, 43, 130, 167, 167, 175, 207, 207, 226], "ζ = 3/8*": [45, 56, 69, 85, 120, 145, 159, 160, 186, 199, 211, 227], "ζ = 3/4*": [43, 52, 58, 78, 100, 123, 165, 166, 182, 204, 209, 229], "ζ = 9/8*": [31, 43, 49, 57, 75, 116, 168, 170, 177, 206, 207, 230], "ζ = 3/2": [44, 46, 64, 69, 143, 151, 156, 165, 186, 195, 212, 226]}, "(ζ, ζ, 0)": {"ζ = 0": [0, 0, 0, 43, 43, 130, 167, 167, 175, 207, 207, 226], "ζ = 1/6*": [39, 52, 70, 84, 95, 137, 158, 164, 184, 202, 211, 226], "ζ = 1/4*": [51, 69, 77, 99, 121, 144, 158, 163, 183, 192, 215, 226], "ζ = 1/3*": [58, 63, 76, 115, 134, 137, 161, 166, 178, 185, 218, 225], "ζ = 1/2": [44, 46, 64, 69, 143, 151, 156, 165, 186, 195, 212, 226]}, "(0, 0, ζ)": {"ζ = 0": [0, 0, 0, 43, 43, 130, 167, 167, 175, 207, 207, 226], "ζ = 3/8*": [12, 12, 27, 43, 43, 128, 168, 168, 174, 206, 206, 227], "ζ = 3/4*": [22, 22, 43, 43, 52, 122, 170, 170, 173, 206, 206, 230], "ζ = 9/8*": [30, 30, 43, 43, 75, 112, 172, 172, 172, 206, 206, 232], "ζ = 3/2": [32, 32, 43, 43, 92, 99, 172, 173, 173, 206, 206, 233]}}, "density_of_states": {"bin_width_cm-1": 20, "percent_of_modes": [0, 3, 14, 13, 5, 3, 7, 9, 13, 12, 12, 8]}, "mean_frequency_cm-1": 137, "mean_frequency_by_element_cm-1": {"Cu": 144, "Ga": 143, "Te": 126, "Se": 134}, "debye_temperature_of_the_mean_frequency_K": 262, "widest_gap_cm-1": 7, "branch_groups": [{"branches": 11, "range_cm-1": [0, 218], "kinetic_energy_percent": {"Cu": 27, "Se": 27, "Te": 25, "Ga": 21}}, {"branches": 1, "range_cm-1": [225, 233], "kinetic_energy_percent": {"Ga": 66, "Te": 26}}], "zero_point_energy_meV_per_atom": 25.4, "vibrational_free_energy_meV_per_atom": {"50 K": 24, "100 K": 19, "200 K": -5, "298 K": -41, "600 K": -193, "1000 K": -455}, "vibrational_entropy_J_per_K_mol_atoms": {"50 K": 6.0, "100 K": 15.6, "200 K": 29.9, "298 K": 39.2, "600 K": 56.3, "1000 K": 68.9}, "isochoric_heat_capacity_J_per_K_mol_atoms": {"50 K": 9.7, "100 K": 17.9, "200 K": 22.7, "298 K": 23.9, "600 K": 24.7, "1000 K": 24.8}, "isochoric_specific_heat_at_298_K_J_per_g_K": 0.281, "mean_on_site_force_constant_N_per_m": {"Cu": 93, "Ga": 100, "Te": 156, "Se": 95}, "rms_displacement_along_one_axis_at_298_K_Å": {"Cu": 0.128, "Ga": 0.114, "Te": 0.109, "Se": 0.105}, "rms_displacement_along_one_axis_at_0_K_Å": {"Cu": 0.051, "Ga": 0.047, "Te": 0.04, "Se": 0.044}, "rms_displacement_by_axis_at_298_K_Å": {"Cu": {"c": 0.132, "perpendicular to c": 0.125}, "Ga": {"c": 0.108, "perpendicular to c": 0.116}, "Te": {"c": 0.105, "perpendicular to c": 0.111}, "Se": {"c": 0.105, "perpendicular to c": 0.106}}}, "ground_state": {"method": "r²SCAN+rVV10", "program": "dft", "energy_above_hull_meV_per_atom": 114, "magnetic_order": "none"}, "notes_on_the_results": {"notes": ["For the interpolation, each force constant is shared among its pair's periodic images, with weights that fall as the seventh power of their distance, and the shares are then adjusted to meet Born and Huang's conditions of rotational invariance and zero stress. That leaves the modes at the superlattice's own wavevectors as they were calculated.", "The zone's boundary is listed only where a wave doubles the cell. The softest mode there has 65% of its kinetic energy on Te and 35% on Cu, and moves the atoms mostly perpendicular to c.", "It's calculated as a metal, without LO–TO splitting, so if the real crystal has a gap, the top of each band of modes may be too low.", "The dispersion's lines are in the reciprocal axes of the conventional cell, and run from Γ up to the wave that doubles the primitive cell. A point with * is interpolated, which is least sure for the lowest branches, and can make a real mode imaginary, or an imaginary one real. On a superlattice under 10 Å across, a low mode with * can be off by half or more, as one was in our test of HfVGe.", "The remaining notes are on the crystal's structure and ground state.", "Another structure of this formula, one from the Materials Project in space group I2_12_12_1, lies 91 meV per atom below the crystal.", "Spin–orbit coupling takes the ground state's density of states at the Fermi level from 0.24 to 0.18 per eV per atom."]}, "run_times": {"this_property": ["r²SCAN+rVV10 single point (4 atoms, 1,568 k-points): 32 s on 4 vCPUs (Intel Xeon).", "r²SCAN+rVV10 single point, 28 runs: from 14 s (4 atoms, 1,568 k-points) to 2.1 min (8 atoms, 784 k-points) on 16 vCPUs, summing to 29 min.", "phonopy, phonon spectrum and thermal properties from given force constants (4 atoms): 1 s on 4 vCPUs (Intel Xeon).", "phonopy, phonon spectrum and thermal properties from given force constants (4 atoms): 1 s on 1 vCPU (Intel Xeon).", "phonopy, phonon density of states from given force constants (4 atoms): 1 s on 1 vCPU (Intel Xeon).", "phonopy, phonon dispersion from given force constants (4 atoms): 1 s on 1 vCPU (Intel Xeon).", "Together these used 7.8 vCPU-hours."]}}